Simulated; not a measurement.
{"formula": "Zr3Fe2Ga4", "space_group": "C2/m", "property": "orbital make-up of the electronic states", "method": {"name": "r²SCAN, with Löwdin's projections of the states", "program": "our DFT code", "known_error": "In our tests on 61 crystals, our DFT code and VASP agreed within 0.05 eV on a centre and 1 point on a share nine times in ten, but another choice of orbitals often changes a share by 10 to 60% of itself, and typically moves a centre by 0.1 eV, or by 0.3 for an early metal's d and 0.7 for a metal's p."}, "notes": ["Our DFT code projects the states on free atoms' orbitals, made orthogonal by Löwdin's method, and our own script averages over energy, so counts and shares are approximate.", "A shell's centre is the mean energy of the middle 80% of its filled states, over all its element's atoms, and its marks are the means around their 10% and 90% points. Its count includes its share of the bonds, so a formally empty shell has one too.", "Energies are from the Fermi level, and states are counted down to −12 eV, or −17 for Zr 4d, Ga 4s and Ga 4p. A shell may have gaps between its marks, so its centre is a mean and needn't be a level. Weight in a distant band can pull a mark far out, and the centre too.", "Densities of states are of both spins, and are converged to about 5%, except beside narrow peaks and in dips. Those at the Fermi level are averaged over about 0.1 eV, so beside a steep edge they take in its tail.", "The rest of the states lies in shells that aren't named, such as most elements' outer s, or in no orbital, as between the atoms. Most metals' empty p shells aren't projected on, so their neighbours' counts and shares take in part of that weight.", "The remaining notes are on the crystal's structure and ground state.", "r²SCAN puts the magnetic metals Cr, Fe and Co too low in energy beside many of their compounds, so one that has been made can seem unstable, most of all where that element is among its competing phases.", "r²SCAN can give a metal moments that are too large, or that the real one lacks, and can choose the wrong order."], "caution": "The crystal's structure or ground state is in some doubt; see the notes after the results.", "structure": {"cell": {"a": 9.967, "b": 4.226, "c": 8.025, "beta": 115.14}, "sites": [["Zr", "2a", 0, 0, 0], ["Zr", "4i", 0.3462, 0, 0.3225], ["Fe", "4i", 0.3432, 0, 0.6736], ["Ga", "4i", 0.0739, 0, 0.3981], ["Ga", "4i", 0.2904, 0, 0.9429]], "relaxed_in": "r²SCAN", "starting_structure": "a calculated one from the Alexandria database"}, "values": {"filled_shells": {"Zr 4d": {"electrons_per_atom": 3.1, "centre_eV": -1.97, "lower_mark_eV": -5.7, "upper_mark_eV": -0.4}, "Fe 3d": {"electrons_per_atom": 6.7, "centre_eV": -2.45, "lower_mark_eV": -3.8, "upper_mark_eV": -0.6}, "Ga 4s": {"electrons_per_atom": 1.1, "centre_eV": -6.93, "lower_mark_eV": -8.9, "upper_mark_eV": -3.2}, "Ga 4p": {"electrons_per_atom": 2.4, "centre_eV": -2.76, "lower_mark_eV": -6.4, "upper_mark_eV": -0.8}}, "states_at_the_fermi_level_per_eV_per_atom": 0.46, "mean_states_per_eV_per_atom_in_ranges_from_the_fermi_level": {"−1.5 to 0 eV": 0.85, "−0.3 to 0 eV": 0.52, "0 to 0.3 eV": 0.39, "0 to 1.5 eV": 0.54}, "shares_at_the_fermi_level_percent": {"Zr 4d": 48, "Fe 3d": 32, "Ga 4p": 15, "Ga 4s": 1, "the rest": 4}, "states_at_the_fermi_level_per_eV_per_atom_of_its_element": {"Zr 4d": 0.65, "Fe 3d": 0.66, "Ga 4s": 0.01, "Ga 4p": 0.16}}, "ground_state": {"method": "r²SCAN", "program": "our DFT code", "energy_above_hull_meV_per_atom": 83, "magnetic_order": "antiferromagnetic"}, "notes_on_the_results": {"notes": ["Within 1.5 eV of the Fermi level the density of states, per eV and atom and averaged over about 0.1 eV, is highest (1.08) at −1.10 eV. Within 1.5 eV of the Fermi level it is lowest (0.37) at +0.15 eV.", "The remaining notes are on the crystal's structure and ground state.", "A non-collinear magnetic order, of which none was calculated, is likely to be lower.", "In its magnetic order, a distortion strains the crystal by up to 0.3% and shifts atoms by up to 0.01 Å, which is averaged out in the structure that is given."]}, "run_times": {"this_property": ["Our DFT code, r²SCAN single point with density of states (18 atoms, 175 k-points, 1,053-point k-mesh for the density of states, spin-polarised): 2.4 min on 16 vCPUs (AMD EPYC)."]}}